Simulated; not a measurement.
{"formula": "CdGaCl4", "space_group": "P-1", "property": "spin–orbit splittings at the band edges", "method": {"name": "r²SCAN with spin–orbit coupling", "program": "dft", "known_error": "In our tests on 11 semiconductors with no atom heavier than tellurium, r²SCAN's split-off energies were typically 5% under the measured ones (in Carrier and Wei, arXiv:cond-mat/0403409), while its gaps are usually too narrow, and its spin splittings have had only one test against measurement (Sakano et al., arXiv:1205.3005)."}, "notes": ["The bands, and so the gap, were made self-consistent with spin–orbit coupling, with no atom moved.", "The crystal has an inversion, which with time reversal keeps every level twofold, so no band's spins are split.", "Coordinates of k are in the reciprocal axes of the conventional cell.", "The remaining notes are on the crystal's structure and ground state.", "The gap of a halide in r²SCAN+rVV10 is typically 25 to 35% too narrow, by our tests."], "structure": {"cell": {"a": 6.43, "b": 6.43, "c": 9.253, "alpha": 82.93, "beta": 76.44, "gamma": 59.72}, "sites": [["Cd", "2i", 0.0532, 0.4922, 0.3556], ["Ga", "2i", 0.2508, 0.8343, 0.7398], ["Cl", "2i", 0.0924, 0.8383, 0.1732], ["Cl", "2i", 0.2042, 0.5233, 0.8292], ["Cl", "2i", 0.3342, 0.8337, 0.5009], ["Cl", "2i", 0.4545, 0.1827, 0.1681]], "relaxed_in": "r²SCAN+rVV10", "starting_structure": "a guess, made by putting other elements into another crystal's structure, and relaxing or resizing it with learned potentials"}, "values": {"r²SCAN_gap_without_the_coupling_eV": 3.17, "r²SCAN_gap_with_the_coupling_eV": 3.17, "valence_top_at": "zone-boundary point k = (0.5, 0.5, 0)", "conduction_bottom_at": "zone-boundary point k = (0, 0, 0.5)", "valence_spin_splitting_meV": 0, "valence_spin_splitting_coefficient_α_eV_Å": 0, "conduction_spin_splitting_meV": 0, "conduction_spin_splitting_coefficient_α_eV_Å": 0}, "ground_state": {"method": "r²SCAN+rVV10", "program": "dft", "energy_above_hull_meV_per_atom": 52, "magnetic_order": "none"}, "notes_on_the_results": {"notes": ["Without the coupling, neither edge is a threefold level that lies clear of the other bands, so no split-off energy is given."]}, "run_times": {"this_property": ["r²SCAN single point (12 atoms, 32 k-points): 14 s on 4 vCPUs (Intel Xeon).", "r²SCAN single point (12 atoms, 144 k-points): 15 s on 16 vCPUs (Intel Xeon).", "r²SCAN single point with band energies, 2 runs (12 atoms, 32 k-points): 6 s (bands at 52 k-points) and 16 s (bands at 145 k-points) on 16 vCPUs.", "r²SCAN+SOC single point with band energies (12 atoms, 32 k-points, with a search for the band edges over many further k-points): 13 s on 16 vCPUs (AMD EPYC).", "Together these used 14 vCPU-minutes."]}}